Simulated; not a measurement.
{"material": "amorphous GeO₂", "defect": "Ru in place of Ge", "method": "These results are calculated by density functional theory, in the hybrid HSE06 unless a key names another functional. The film is modelled by 6 periodic cells, with no surface, which were chosen from 11 for a low energy and a wide gap. First the learned potential PET-MAD-S 1.6 quenched them from the melt at about 60 K/ps, with springs to keep hot anions from pairing. r²SCAN then aged each by keeping whichever of over 100 local disturbances lowered it, and r²SCAN+rVV10 relaxed it to zero stress. Plain r²SCAN then relaxed its atoms once more. Each site is a random Ge atom of a cell. The film only relaxes about the defect, and isn't melted or annealed with it, so an impurity that was there during growth may be bonded otherwise. Our plane-wave PAW DFT code relaxed each charge at fixed volume and spin, first in r²SCAN (500 eV) from distorted starts and from the neighbouring charges' structures, and then in HSE06 (450 eV) from the best of those, at the k-point (¼, ¼, ¼), with Γ too for the band edges. Spin–orbit coupling and zero-point motion are left out. Charged cells have Kumagai and Oba's correction, and vertical levels that of Gake et al., both in our own code, with the film's dielectric constants from perturbation theory in r²SCAN, at Γ in one to three of its cells.", "known_error": "In our tests, mostly on vacancies, H and main-group guests in oxides and nitrides, a site's thermodynamic level in HSE06 moved by 0.05 eV in VASP at the same structures (root mean square), by 0.2 in a cell four times as large, and by 0.2 with 60% more starts, which moved a mean of six sites by 0.1. Most hardly moved, and a few by 1 eV or more. Those starts moved HSE06's vertical levels by 0.4 eV, and formation energies in both HSE06 and r²SCAN by 0.2, apart from two sites in Si₃N₄. Where we compared them, HSE06's gaps of such cells lay from about 1.5 eV under measured ones (SiO₂ and AlN) to about 1 over (Nb₂O₅), so whether a level near an edge is in a real film's gap isn't settled.", "check_against_measurements": "In HSE06, eleven vertical levels in amorphous oxides were 0.9 eV from measured absorption, photoemission and detrapping energies (root mean square), which misses our bar of 0.6, though an absorption also has the attraction that these leave out. The error in a change was 1.2 eV, against 2.1 for predicting none. HSE06's thermodynamic levels in two silicate glasses failed against redox potentials in melts: under 80% of pairs were in order, and changes were worse than predicting none. A melt compensates each charge and these cells don't, and the errors follow the defect's charge, by about 1 eV for each unit.", "definitions": "A level is the Fermi level at which two relaxed charges are equal in energy, whatever barrier lies between them. A vertical level keeps the atoms of its first charge, and has no attraction between electron and hole. Each method's edges are its own highest filled and lowest empty levels of the same cell with nothing added. They can be tail states, and they and the film's own traps can lie on the miscoordinated atoms that a fast quench leaves. U is the level at which a charge gains an electron less that at which it loses one. It is given only at sites where every carrier is on or beside the defect, and the spin on the Ru changes in both steps with no bond between anions made or broken, so its mean needn't be the difference of the mean levels. A carrier counts as spread if under about half of it lies in a sphere of 15 atoms' volume. So small a cell can't hold a shallow, hydrogen-like state. A state with no unpaired electron is spin-restricted. Each method has its own state of each charge, which is the lowest that it found, except that one with a spread carrier has to be 0.7 eV lower to count, and one with a carrier trapped elsewhere 0.5 eV. Charges that weren't tried can be lower, as the film itself can trap further carriers. A bond is any contact within 0.45 Å of the covalent radii's sum that no third atom bridges at over 80°. Formation energies have the Fermi level at the method's own valence edge, and exchange atoms with hcp Ru and Ge. They leave out what the glass itself gained, where undoing the defect shows a gain. If the Ru held all the change, its formal valence would be the charge plus 4. An atom's spin or share is that in its Voronoi cell.", "charges_tried": ["+2", "+1", "0", "−1", "−2"], "site": "1 of 6", "place_angstrom": [4.54, 4.21, 11.34], "bonds_of_the_Ge_that_was_there_in_r2scan": "O at 1.72, O at 1.75, O at 1.76, O at 1.76 Å", "the_host_cells_atoms_by_number_of_bonds_in_r2scan": {"Ge": {"4": 36}, "O": {"2": 72}}, "structure_before_relaxing_made_from_the_r2scan_host": {"lattice_angstrom": [[11.444, -0.068, -0.373], [-0.068, 12.42, 0.459], [-0.373, 0.459, 12.699]], "positions_angstrom": {"Ge1": [3.76, 1.46, 8.54], "Ge2": [0.64, 10.19, 10.14], "Ge3": [9.76, 11.11, 5.65], "Ge4": [7.08, 12.01, 9.67], "Ge5": [5.91, 4.74, 8.58], "Ge6": [6.96, 0.12, 1.42], "Ge7": [3.32, 8.8, 7.38], "Ge8": [0.88, 7.41, 3.14], "Ge9": [10.49, 8.45, 7.55], "Ge10": [5.76, 1.45, 11.22], "Ge11": [6.03, 5.96, 5.7], "Ge12": [0.27, 11.69, 3.42], "Ge13": [8.16, 3.76, 5.12], "Ge14": [1.44, 3.83, 12.11], "Ge15": [4.86, 7.42, 12.42], "Ge16": [2.68, 9.98, 2.54], "Ge17": [5.54, 9.24, 9.69], "Ge18": [11.09, 4.19, 6.23], "Ge19": [-0.17, 1.21, 6.78], "Ge20": [9.24, 10.26, 10.93], "Ge21": [9.39, 7.96, 2.38], "Ge22": [6.57, 2.08, 7.36], "Ge23": [7.41, 10.18, 3.67], "Ge24": [11.04, 1.77, 0.88], "Ge25": [1.26, 6.89, 6.11], "Ge26": [7.54, 7.35, 8.1], "Ge27": [8.21, 2.91, 2.11], "Ge28": [0.89, 6.27, 0.23], "Ge29": [9.81, 11.58, 0.73], "Ge30": [2.2, 9.34, 12.5], "Ge31": [4.9, 8.51, 4.62], "Ge32": [7.41, 5.89, 1.35], "Ge33": [0.74, 2.91, 9.08], "Ge34": [9.13, 7.42, 12.09], "Ge35": [1.94, 11.64, 7.79], "O36": [2.0, 11.35, 3.38], "O37": [0.73, 11.54, 9.04], "O38": [10.75, 7.72, 3.42], "O39": [8.85, 8.56, 10.79], "O40": [8.56, 11.0, 12.35], "O41": [9.99, 7.98, 0.74], "O42": [-0.13, 2.69, 5.87], "O43": [2.2, 10.05, 10.9], "O44": [10.34, 1.03, 12.32], "O45": [4.0, 8.82, 8.98], "O46": [7.2, 0.84, 10.44], "O47": [-0.19, 7.68, 6.62], "O48": [9.27, 7.39, 8.2], "O49": [3.12, 3.36, 11.92], "O50": [4.82, 2.18, 7.36], "O51": [8.93, 3.19, 3.67], "O52": [0.53, 3.16, 10.78], "O53": [8.59, 9.48, 2.59], "O54": [8.43, 6.52, 2.62], "O55": [9.79, 12.65, 6.44], "O56": [5.65, 8.4, 11.22], "O57": [6.99, 0.42, 7.7], "O58": [0.75, 5.27, 5.72], "O59": [0.22, 4.37, 8.26], "O60": [11.0, 10.74, 1.7], "O61": [6.97, 1.68, 2.2], "O62": [11.59, 8.7, 8.89], "O63": [5.23, 5.09, 7.0], "O64": [6.9, 4.88, 4.66], "O65": [10.4, 6.26, 11.86], "O66": [4.81, 5.71, 12.12], "O67": [1.22, 12.79, 6.71], "O68": [9.61, 2.77, 1.06], "O69": [6.83, 8.86, 8.59], "O70": [6.88, 6.09, 9.13], "O71": [2.57, 7.23, 7.22], "O72": [4.83, 6.77, 4.71], "O73": [4.55, 9.16, 6.2], "O74": [8.69, -0.15, 1.33], "O75": [0.0, 0.98, 2.76], "O76": [1.9, 7.39, 4.55], "O77": [6.58, 8.83, 4.34], "O78": [4.05, 9.3, 3.34], "O79": [2.1, 10.03, 7.13], "O80": [0.99, 2.8, 0.84], "O81": [7.37, 2.39, 5.86], "O82": [7.71, 6.5, 12.42], "O83": [2.35, 2.47, 8.58], "O84": [0.73, 8.37, 12.38], "O85": [6.99, 3.35, 8.51], "O86": [9.37, 4.56, 6.12], "O87": [4.39, 1.25, 10.16], "O88": [9.79, 9.9, 6.9], "O89": [6.29, 11.24, 2.87], "O90": [8.56, 11.1, 9.56], "O91": [7.15, 7.08, 6.42], "O92": [11.1, 10.93, 4.53], "O93": [5.89, 3.14, 11.66], "O94": [1.48, 8.75, 2.23], "O95": [4.52, 4.48, 9.6], "O96": [3.01, 10.24, 0.84], "O97": [10.94, 10.61, 10.99], "O98": [3.29, 8.02, 12.79], "O99": [8.21, 11.12, 4.89], "O100": [0.92, 6.08, 1.99], "O101": [5.96, 0.07, 0.0], "O102": [3.44, 12.25, 8.41], "O103": [5.73, 10.94, 10.03], "O104": [7.15, 4.21, 1.62], "O105": [1.58, 5.57, 12.19], "O106": [-0.32, 1.65, 8.48], "O107": [6.05, 6.98, 1.27], "Ru108": [4.54, 4.21, 11.34]}}, "gap_in_hse06_ev": 5.41, "gap_in_r2scan_ev": 4.13, "levels": [{"charges": "+2/+1", "above_valence_edge_in_hse06_ev": 0.92, "below_conduction_edge_in_hse06_ev": 4.49, "above_valence_edge_in_r2scan_ev": 0.43}, {"charges": "+1/0", "above_valence_edge_in_hse06_ev": 2.28, "below_conduction_edge_in_hse06_ev": 3.13, "above_valence_edge_in_r2scan_ev": 1.5}, {"charges": "0/−1", "above_valence_edge_in_hse06_ev": 3.77, "below_conduction_edge_in_hse06_ev": 1.63, "above_valence_edge_in_r2scan_ev": 3.05}, {"charges": "−1/−2", "above_valence_edge_in_hse06_ev": 5.34, "below_conduction_edge_in_hse06_ev": 0.06, "above_valence_edge_in_r2scan_ev": 4.21}], "vertical_levels": [{"from_charge": "+2", "to_charge": "+1", "above_valence_edge_in_hse06_ev": 1.91, "below_conduction_edge_in_hse06_ev": 3.5}, {"from_charge": "+1", "to_charge": "+2", "above_valence_edge_in_hse06_ev": -0.08, "below_conduction_edge_in_hse06_ev": 5.48, "notes_on_hse06": ["Here it lies within the valence band."]}, {"from_charge": "+1", "to_charge": "0", "above_valence_edge_in_hse06_ev": 3.67, "below_conduction_edge_in_hse06_ev": 1.74}, {"from_charge": "0", "to_charge": "+1", "above_valence_edge_in_hse06_ev": 0.47, "below_conduction_edge_in_hse06_ev": 4.94}, {"from_charge": "0", "to_charge": "−1", "above_valence_edge_in_hse06_ev": 4.86, "below_conduction_edge_in_hse06_ev": 0.54}, {"from_charge": "−1", "to_charge": "0", "above_valence_edge_in_hse06_ev": 2.84, "below_conduction_edge_in_hse06_ev": 2.57}, {"from_charge": "−2", "to_charge": "−1", "above_valence_edge_in_hse06_ev": 2.91, "below_conduction_edge_in_hse06_ev": 2.49}], "u_by_charge_in_hse06_ev": {"+1": 1.36, "0": 1.5, "−1": 1.57}, "states_in_hse06": [{"charge": "+2", "unpaired_electrons": 2, "carriers": "on or beside the defect", "lowest_of_the_charges_tried_at_fermi_levels": "below 0.92 eV", "formation_energy_in_r2scan_ev": 1.94, "correction_included_in_hse06_ev": 1.26, "bonds_of_the_added_Ru": "O at 1.77, O at 1.77, O at 1.78, O at 1.78, O at 2.20 Å", "atoms_with_most_spin": [{"atom": "Ru108", "spin": 1.12}, {"atom": "O66", "spin": 0.41, "from_the_added_atom_angstrom": 1.8, "bonds": "Ru at 1.78, Ge at 1.85 Å"}, {"atom": "O95", "spin": 0.17, "from_the_added_atom_angstrom": 1.8, "bonds": "Ru at 1.77, Ge at 1.84 Å"}, {"atom": "O49", "spin": 0.16, "from_the_added_atom_angstrom": 1.8, "bonds": "Ru at 1.77, Ge at 1.86 Å"}], "other_minima": [{"uncorrected_energy_over_this_in_hse06_ev": 0.35, "unpaired_electrons": 0}, {"uncorrected_energy_over_this_in_hse06_ev": 0.93, "unpaired_electrons": 4, "carriers": "some trapped elsewhere in the film"}], "unpaired_electrons_tried_in_either_method": [0, 2, 4], "starts": {"HSE06": 3, "r²SCAN": 17}, "largest_force_ev_per_angstrom": 0.016, "relaxed_positions_of_atoms_that_moved_over_0.15_angstrom": {"Ge1": [3.64, 1.72, 8.62], "Ge4": [7.04, 11.88, 9.56], "Ge5": [6.12, 4.72, 8.37], "Ge9": [10.49, 8.63, 7.49], "Ge11": [6.06, 5.93, 5.55], "Ge13": [8.07, 3.63, 5.08], "Ge14": [1.24, 3.9, 12.17], "Ge17": [5.61, 9.09, 9.64], "Ge18": [10.94, 4.26, 6.3], "Ge19": [-0.04, 1.31, 6.78], "Ge22": [6.45, 1.96, 7.28], "Ge25": [1.17, 7.04, 6.12], "Ge26": [7.65, 7.32, 7.95], "Ge33": [0.64, 3.06, 9.13], "Ge35": [2.0, 11.74, 8.0], "O42": [0.02, 2.83, 5.95], "O45": [4.05, 8.64, 9.05], "O46": [7.12, 0.77, 10.31], "O47": [-0.04, 8.21, 6.49], "O48": [9.37, 7.4, 7.99], "O55": [9.94, 12.78, 6.39], "O56": [5.83, 8.17, 11.12], "O57": [6.83, 0.3, 7.62], "O58": [0.39, 5.53, 5.81], "O59": [0.04, 4.48, 8.34], "O66": [4.69, 5.54, 11.95], "O67": [1.44, 12.95, 6.88], "O70": [7.09, 6.0, 8.99], "O77": [6.61, 8.98, 4.54], "O79": [2.32, 10.2, 7.32], "O81": [7.17, 2.29, 5.76], "O83": [2.37, 2.87, 8.8], "O85": [6.94, 3.19, 8.46], "O86": [9.19, 4.35, 6.21], "O87": [4.46, 1.95, 10.26], "O88": [9.68, 10.05, 6.92], "O91": [7.23, 6.98, 6.3], "O92": [11.23, 10.99, 4.61], "O93": [5.98, 3.16, 11.78], "O95": [4.67, 4.57, 9.51], "O96": [3.17, 10.11, 0.84], "O98": [3.32, 7.95, 12.47], "O99": [8.34, 11.27, 4.76], "O102": [3.29, 12.44, 8.96], "O107": [5.94, 6.75, 1.2], "Ru108": [4.51, 3.96, 11.17]}}, {"charge": "+1", "unpaired_electrons": 1, "carriers": "on or beside the defect", "lowest_of_the_charges_tried_at_fermi_levels": "above 0.92 eV and below 2.28 eV", "formation_energy_in_r2scan_ev": 2.38, "correction_included_in_hse06_ev": 0.35, "bonds_of_the_added_Ru": "O at 1.80, O at 1.80, O at 1.82, O at 1.85, O at 2.22 Å", "atoms_with_most_spin": [{"atom": "Ru108", "spin": 0.62}, {"atom": "O66", "spin": 0.12, "from_the_added_atom_angstrom": 1.8, "bonds": "Ge at 1.76, Ru at 1.85 Å"}, {"atom": "O49", "spin": 0.1, "from_the_added_atom_angstrom": 1.8, "bonds": "Ru at 1.80, Ge at 1.80 Å"}], "other_minima": [{"uncorrected_energy_over_this_in_hse06_ev": 0.18, "unpaired_electrons": 3}, {"uncorrected_energy_over_this_in_hse06_ev": 0.38, "unpaired_electrons": 3}], "unpaired_electrons_tried_in_either_method": [1, 3], "starts": {"HSE06": 3, "r²SCAN": 16}, "largest_force_ev_per_angstrom": 0.026, "relaxed_positions_of_atoms_that_moved_over_0.15_angstrom": {"Ge1": [3.67, 1.74, 8.65], "Ge4": [7.04, 11.9, 9.55], "Ge5": [6.11, 4.72, 8.44], "Ge9": [10.51, 8.64, 7.47], "Ge14": [1.32, 3.86, 12.2], "Ge15": [4.89, 7.29, 12.27], "Ge17": [5.63, 9.1, 9.65], "Ge18": [10.95, 4.26, 6.33], "Ge19": [-0.04, 1.31, 6.78], "Ge25": [1.19, 7.04, 6.1], "Ge26": [7.67, 7.33, 7.96], "Ge33": [0.66, 3.04, 9.14], "Ge35": [2.01, 11.76, 8.0], "O42": [0.03, 2.84, 5.97], "O45": [4.07, 8.65, 9.02], "O46": [7.11, 0.78, 10.28], "O47": [-0.02, 8.22, 6.47], "O48": [9.39, 7.42, 7.97], "O49": [3.05, 3.37, 12.1], "O55": [9.93, 12.8, 6.37], "O56": [5.82, 8.24, 11.15], "O57": [6.88, 0.32, 7.59], "O58": [0.42, 5.52, 5.86], "O59": [0.02, 4.46, 8.38], "O66": [4.94, 5.55, 12.01], "O67": [1.41, 12.94, 6.86], "O70": [7.14, 6.01, 8.99], "O77": [6.6, 8.96, 4.48], "O79": [2.32, 10.21, 7.32], "O81": [7.19, 2.3, 5.76], "O83": [2.36, 2.85, 8.72], "O86": [9.21, 4.38, 6.21], "O87": [4.41, 1.93, 10.29], "O88": [9.71, 10.08, 6.92], "O91": [7.23, 7.03, 6.31], "O93": [6.03, 3.14, 11.77], "O95": [4.7, 4.54, 9.51], "O96": [3.15, 10.09, 0.83], "O98": [3.3, 7.91, 12.43], "O99": [8.3, 11.27, 4.81], "O102": [3.31, 12.46, 8.93], "O107": [5.95, 6.87, 1.18], "Ru108": [4.49, 3.95, 11.2]}}, {"charge": "0", "unpaired_electrons": 4, "carriers": "on or beside the defect", "lowest_of_the_charges_tried_at_fermi_levels": "above 2.28 eV and below 3.77 eV", "formation_energy_in_r2scan_ev": 3.88, "bonds_of_the_added_Ru": "O at 1.88, O at 1.89, O at 1.91, O at 1.92, O at 2.50 Å", "atoms_with_most_spin": [{"atom": "Ru108", "spin": 2.92}, {"atom": "O95", "spin": 0.24, "from_the_added_atom_angstrom": 1.9, "bonds": "Ge at 1.72, Ru at 1.88 Å"}, {"atom": "O49", "spin": 0.23, "from_the_added_atom_angstrom": 1.9, "bonds": "Ge at 1.73, Ru at 1.91 Å"}, {"atom": "O93", "spin": 0.22, "from_the_added_atom_angstrom": 1.9, "bonds": "Ge at 1.73, Ru at 1.89 Å"}], "other_minima": [{"uncorrected_energy_over_this_in_hse06_ev": 0.22, "unpaired_electrons": 4}, {"uncorrected_energy_over_this_in_hse06_ev": 0.3, "unpaired_electrons": 2}, {"uncorrected_energy_over_this_in_hse06_ev": 0.32, "unpaired_electrons": 0}], "unpaired_electrons_tried_in_either_method": [0, 2, 4], "starts": {"HSE06": 4, "r²SCAN": 20}, "largest_force_ev_per_angstrom": 0.022, "relaxed_positions_of_atoms_that_moved_over_0.15_angstrom": {"Ge2": [1.0, 10.24, 10.11], "Ge3": [9.7, 11.39, 5.7], "Ge4": [7.0, 11.88, 9.56], "Ge5": [6.91, 4.8, 8.66], "Ge7": [3.33, 8.9, 7.21], "Ge8": [0.19, 6.91, 3.2], "Ge9": [10.87, 8.98, 7.34], "Ge10": [5.58, 1.2, 11.23], "Ge11": [6.46, 5.98, 5.73], "Ge13": [8.17, 3.58, 5.16], "Ge14": [1.57, 3.59, 12.25], "Ge15": [4.4, 7.12, 11.89], "Ge16": [2.25, 9.48, 2.91], "Ge17": [5.47, 9.03, 9.54], "Ge18": [10.91, 4.21, 6.87], "Ge20": [9.36, 10.32, 10.73], "Ge21": [8.86, 7.93, 2.2], "Ge22": [6.65, 2.1, 7.51], "Ge23": [7.42, 10.25, 3.81], "Ge24": [11.26, 1.68, 0.99], "Ge25": [1.0, 6.94, 6.15], "Ge26": [7.98, 7.48, 7.89], "Ge27": [8.48, 2.92, 2.14], "Ge28": [0.66, 6.02, 0.2], "Ge30": [2.17, 9.1, 12.7], "Ge31": [4.89, 8.36, 4.68], "Ge32": [7.19, 5.75, 0.89], "Ge33": [0.68, 2.54, 9.36], "Ge34": [9.02, 7.48, 11.92], "Ge35": [2.13, 11.8, 7.65], "O36": [1.86, 11.0, 3.67], "O37": [1.52, 11.66, 9.28], "O38": [9.94, 7.01, 3.23], "O39": [8.83, 8.67, 10.68], "O40": [8.76, 11.06, 12.19], "O41": [9.75, 7.92, 0.68], "O42": [0.15, 2.97, 6.29], "O43": [2.33, 9.85, 11.15], "O45": [3.87, 8.81, 8.85], "O46": [7.01, 0.59, 10.43], "O47": [-0.05, 8.33, 6.22], "O48": [9.52, 8.21, 8.06], "O49": [3.28, 3.36, 12.07], "O50": [5.02, 2.53, 8.03], "O51": [8.99, 2.88, 3.81], "O52": [0.74, 2.58, 11.08], "O53": [8.61, 9.56, 2.72], "O54": [7.31, 7.16, 1.91], "O55": [9.75, 13.08, 6.14], "O56": [5.46, 8.24, 11.09], "O58": [0.32, 5.77, 7.21], "O59": [-0.27, 3.94, 8.93], "O61": [7.11, 1.87, 1.88], "O62": [12.1, 8.9, 8.59], "O63": [6.01, 5.12, 7.18], "O64": [7.19, 4.9, 4.59], "O65": [10.25, 6.3, 11.63], "O66": [3.6, 5.94, 10.91], "O67": [1.09, 12.75, 6.63], "O68": [9.92, 2.78, 1.18], "O69": [6.68, 8.47, 8.46], "O70": [8.17, 5.99, 8.78], "O71": [2.59, 7.4, 6.71], "O72": [5.07, 6.65, 4.94], "O73": [4.7, 9.2, 6.19], "O75": [0.13, 0.87, 2.86], "O76": [1.03, 6.23, 4.57], "O77": [6.36, 8.91, 3.99], "O78": [3.52, 8.57, 3.65], "O79": [2.26, 10.24, 6.9], "O80": [1.29, 2.6, 1.07], "O81": [7.08, 2.41, 5.86], "O82": [7.61, 6.5, 12.06], "O83": [2.33, 2.51, 8.73], "O84": [0.73, 8.14, 12.6], "O85": [7.57, 3.18, 8.55], "O86": [9.25, 4.32, 6.35], "O87": [4.17, 0.89, 10.24], "O88": [10.42, 10.63, 7.1], "O89": [6.46, 11.55, 3.14], "O91": [7.61, 7.22, 6.2], "O92": [10.7, 10.92, 4.37], "O93": [5.83, 2.91, 11.41], "O94": [0.82, 8.49, 2.93], "O95": [5.84, 5.14, 9.96], "O96": [2.61, 9.84, 1.25], "O97": [11.07, 10.56, 10.72], "O98": [3.47, 8.01, 13.03], "O99": [8.11, 10.8, 5.32], "O100": [0.49, 5.77, 1.92], "O102": [3.61, 12.66, 7.91], "O103": [5.72, 10.73, 9.81], "O104": [7.85, 4.48, 1.8], "O105": [1.31, 5.31, 12.17], "O106": [-0.22, 1.27, 8.54], "O107": [5.58, 5.48, 0.28], "Ru108": [4.63, 4.33, 11.15]}}, {"charge": "−1", "unpaired_electrons": 3, "carriers": "on or beside the defect", "lowest_of_the_charges_tried_at_fermi_levels": "above 3.77 eV and below 5.34 eV", "formation_energy_in_r2scan_ev": 6.93, "correction_included_in_hse06_ev": 0.24, "bonds_of_the_added_Ru": "O at 1.91, O at 1.92, O at 1.94, O at 1.95 Å", "atoms_with_most_spin": [{"atom": "Ru108", "spin": 2.39}, {"atom": "O66", "spin": 0.14, "from_the_added_atom_angstrom": 1.9, "bonds": "Ge at 1.71, Ru at 1.94 Å"}, {"atom": "O95", "spin": 0.14, "from_the_added_atom_angstrom": 1.9, "bonds": "Ge at 1.69, Ru at 1.91 Å"}, {"atom": "O49", "spin": 0.14, "from_the_added_atom_angstrom": 1.9, "bonds": "Ge at 1.70, Ru at 1.95 Å"}], "other_minima": [{"uncorrected_energy_over_this_in_hse06_ev": 0.9, "unpaired_electrons": 5}], "unpaired_electrons_tried_in_either_method": [1, 3, 5], "starts": {"HSE06": 2, "r²SCAN": 18}, "largest_force_ev_per_angstrom": 0.016, "relaxed_positions_of_atoms_that_moved_over_0.15_angstrom": {"Ge2": [0.94, 10.27, 10.09], "Ge3": [9.73, 11.47, 5.68], "Ge4": [6.94, 11.82, 9.54], "Ge5": [6.93, 4.77, 8.65], "Ge7": [3.29, 8.89, 7.25], "Ge8": [0.25, 6.91, 3.23], "Ge9": [10.77, 9.03, 7.34], "Ge10": [5.58, 1.21, 11.2], "Ge11": [6.44, 5.99, 5.73], "Ge13": [8.15, 3.57, 5.14], "Ge14": [1.61, 3.62, 12.23], "Ge15": [4.32, 7.06, 12.04], "Ge16": [2.27, 9.52, 2.88], "Ge17": [5.36, 8.94, 9.64], "Ge18": [10.88, 4.23, 6.89], "Ge19": [-0.1, 1.38, 6.77], "Ge20": [9.33, 10.31, 10.74], "Ge21": [8.9, 7.98, 2.32], "Ge23": [7.42, 10.33, 3.84], "Ge24": [11.25, 1.71, 0.95], "Ge25": [0.94, 6.97, 6.19], "Ge26": [7.92, 7.46, 7.92], "Ge27": [8.46, 2.96, 2.1], "Ge28": [0.59, 6.01, 0.2], "Ge30": [2.0, 9.07, 12.67], "Ge32": [7.11, 5.87, 1.06], "Ge33": [0.68, 2.55, 9.36], "Ge34": [8.95, 7.5, 12.05], "Ge35": [2.13, 11.81, 7.65], "O36": [1.88, 11.04, 3.63], "O37": [1.48, 11.68, 9.26], "O38": [10.01, 7.03, 3.3], "O40": [8.73, 11.06, 12.2], "O41": [9.72, 7.98, 0.78], "O42": [0.2, 3.03, 6.3], "O43": [2.24, 9.84, 11.14], "O45": [3.78, 8.78, 8.9], "O46": [6.97, 0.49, 10.42], "O47": [-0.13, 8.36, 6.24], "O48": [9.34, 8.41, 8.04], "O49": [3.29, 3.38, 12.12], "O50": [5.01, 2.51, 7.94], "O51": [8.97, 2.9, 3.77], "O52": [0.76, 2.58, 11.07], "O53": [8.66, 9.62, 2.83], "O54": [7.36, 7.2, 2.17], "O55": [9.8, 13.16, 6.11], "O56": [5.26, 8.34, 11.27], "O58": [0.2, 5.84, 7.25], "O59": [-0.26, 3.96, 8.94], "O61": [7.09, 1.91, 1.86], "O62": [11.99, 8.91, 8.59], "O63": [6.02, 5.09, 7.16], "O64": [7.18, 4.91, 4.58], "O65": [10.08, 6.21, 11.84], "O66": [3.63, 5.95, 10.94], "O68": [9.9, 2.79, 1.15], "O69": [6.53, 8.2, 8.62], "O70": [8.27, 5.92, 8.67], "O71": [2.52, 7.42, 6.73], "O72": [5.06, 6.68, 4.92], "O75": [0.13, 0.9, 2.81], "O76": [1.04, 6.24, 4.63], "O77": [6.39, 8.99, 4.11], "O78": [3.6, 8.69, 3.61], "O79": [2.24, 10.25, 6.91], "O80": [1.26, 2.65, 1.04], "O81": [7.08, 2.37, 5.82], "O82": [7.43, 6.72, 12.2], "O84": [0.52, 8.16, 12.54], "O85": [7.58, 3.14, 8.51], "O86": [9.23, 4.28, 6.33], "O87": [4.17, 0.86, 10.21], "O88": [10.43, 10.71, 7.09], "O89": [6.45, 11.59, 3.13], "O90": [8.5, 11.05, 9.41], "O91": [7.55, 7.26, 6.21], "O92": [10.75, 10.98, 4.38], "O93": [5.89, 2.87, 11.37], "O94": [0.86, 8.51, 3.01], "O95": [5.95, 5.17, 9.97], "O96": [2.51, 9.84, 1.19], "O97": [11.02, 10.64, 10.71], "O98": [3.19, 7.89, 13.07], "O99": [8.12, 10.95, 5.33], "O100": [0.58, 5.8, 1.94], "O102": [3.62, 12.65, 7.91], "O103": [5.67, 10.65, 9.72], "O104": [7.91, 4.54, 1.77], "O105": [1.21, 5.33, 12.1], "O106": [-0.24, 1.31, 8.52], "O107": [5.45, 5.73, 0.68], "Ru108": [4.63, 4.29, 11.04]}}, {"charge": "−2", "unpaired_electrons": 0, "carriers": "on or beside the defect", "lowest_of_the_charges_tried_at_fermi_levels": "above 5.34 eV", "formation_energy_in_r2scan_ev": 11.14, "correction_included_in_hse06_ev": 0.58, "bonds_of_the_added_Ru": "O at 1.77, O at 1.91, O at 1.94, Ge at 2.36, O at 2.46 Å", "other_minima": [{"uncorrected_energy_over_this_in_hse06_ev": 0.8, "unpaired_electrons": 4, "carriers": "some away from the defect"}], "unpaired_electrons_tried_in_either_method": [0, 2, 4], "starts": {"HSE06": 2, "r²SCAN": 16}, "largest_force_ev_per_angstrom": 0.033, "relaxed_positions_of_atoms_that_moved_over_0.15_angstrom": {"Ge1": [3.74, 1.92, 8.8], "Ge2": [0.88, 10.12, 10.15], "Ge3": [9.66, 11.26, 5.45], "Ge4": [7.57, 12.13, 10.09], "Ge5": [6.18, 5.08, 8.92], "Ge6": [6.82, 0.2, 1.45], "Ge7": [3.47, 9.17, 7.2], "Ge8": [0.46, 6.95, 3.1], "Ge9": [10.68, 8.81, 7.26], "Ge10": [4.48, 2.03, 11.88], "Ge11": [6.0, 6.02, 5.87], "Ge12": [-0.01, 11.58, 3.13], "Ge13": [8.13, 3.81, 5.34], "Ge14": [1.53, 3.25, 12.34], "Ge15": [5.05, 7.62, 11.44], "Ge16": [2.23, 9.63, 2.57], "Ge17": [5.95, 9.62, 9.27], "Ge18": [10.96, 4.3, 6.74], "Ge19": [-0.32, 1.27, 6.78], "Ge20": [9.45, 9.97, 10.95], "Ge21": [9.15, 7.81, 2.01], "Ge22": [6.85, 2.35, 7.82], "Ge23": [7.37, 10.08, 3.5], "Ge24": [10.85, 1.7, 0.92], "Ge26": [7.79, 7.6, 7.83], "Ge27": [8.14, 2.91, 2.3], "Ge28": [1.36, 5.78, 0.31], "Ge29": [9.39, 11.72, 0.26], "Ge30": [2.69, 9.08, 12.53], "Ge31": [4.8, 8.45, 4.48], "Ge32": [7.5, 5.54, 0.6], "Ge33": [0.53, 2.57, 9.26], "Ge34": [9.61, 7.14, 11.88], "Ge35": [2.11, 12.0, 7.97], "O36": [1.71, 11.15, 3.22], "O37": [1.26, 11.66, 9.47], "O38": [10.19, 6.95, 3.15], "O39": [9.17, 8.27, 10.63], "O40": [8.66, 10.51, 12.38], "O41": [10.18, 7.69, 0.6], "O42": [-0.12, 2.92, 6.2], "O43": [2.31, 9.44, 10.88], "O44": [10.15, 1.18, 12.22], "O45": [4.35, 9.2, 8.69], "O46": [7.91, 0.41, 11.18], "O47": [0.04, 8.29, 6.21], "O48": [9.52, 7.62, 7.73], "O49": [2.96, 2.36, 12.73], "O50": [5.12, 2.48, 7.85], "O51": [8.83, 3.29, 3.84], "O52": [0.72, 2.56, 10.97], "O54": [7.68, 6.95, 1.61], "O55": [9.72, 12.92, 5.99], "O56": [6.25, 8.57, 10.65], "O57": [7.61, 0.91, 8.38], "O58": [0.72, 5.59, 6.92], "O59": [-0.26, 4.07, 8.82], "O60": [10.74, 10.93, 1.3], "O61": [6.96, 1.63, 2.46], "O62": [11.8, 8.89, 8.59], "O63": [5.35, 5.38, 7.34], "O64": [6.79, 4.83, 4.88], "O65": [11.13, 6.41, 11.49], "O66": [3.96, 6.65, 10.51], "O67": [1.01, 12.73, 6.83], "O68": [9.49, 2.75, 1.23], "O69": [7.16, 9.21, 8.1], "O70": [7.29, 6.47, 9.04], "O71": [2.7, 7.62, 6.91], "O72": [4.75, 6.75, 4.88], "O73": [4.6, 9.45, 5.9], "O74": [8.47, -0.21, 1.18], "O75": [-0.14, 0.9, 2.75], "O76": [1.46, 6.58, 4.47], "O77": [6.38, 8.7, 3.86], "O78": [3.55, 8.81, 3.34], "O79": [2.31, 10.44, 7.18], "O80": [0.75, 2.81, 0.94], "O81": [7.49, 2.45, 6.2], "O82": [8.49, 5.86, 12.2], "O83": [2.01, 2.2, 8.4], "O84": [1.99, 7.63, 13.16], "O85": [7.37, 3.79, 8.66], "O86": [9.33, 4.74, 6.24], "O87": [4.17, 1.21, 10.37], "O88": [10.0, 10.35, 6.9], "O90": [8.84, 10.98, 9.66], "O91": [7.21, 7.22, 6.23], "O92": [10.81, 10.84, 4.24], "O93": [5.46, 3.46, 11.65], "O94": [0.85, 8.58, 2.62], "O95": [3.51, 3.68, 9.73], "O96": [2.71, 9.93, 0.91], "O97": [11.18, 10.22, 11.06], "O98": [4.39, 8.75, 12.58], "O99": [8.05, 10.89, 4.9], "O100": [0.74, 5.65, 1.95], "O101": [5.66, 0.4, 0.19], "O102": [3.61, 12.77, 8.31], "O103": [6.06, 11.24, 9.84], "O105": [1.96, 4.96, 12.34], "O106": [-0.56, 1.39, 8.52], "O107": [6.11, 5.75, -0.43], "Ru108": [4.57, 4.8, 10.62]}}]}